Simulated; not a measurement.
{"formula": "La3Au3Zn8", "space_group": "C2/m", "property": "orbital make-up of the electronic states", "method": {"name": "r²SCAN, with Löwdin's projections of the states", "program": "our DFT code", "known_error": "In our tests on 61 crystals, our DFT code and VASP agreed within 0.05 eV on a centre and 1 point on a share nine times in ten, but another choice of orbitals often changes a share by 10 to 60% of itself, and typically moves a centre by 0.1 eV, or by 0.3 for an early metal's d and 0.7 for a metal's p."}, "notes": ["Our DFT code projects the states on free atoms' orbitals, made orthogonal by Löwdin's method, and our own script averages over energy, so counts and shares are approximate.", "A shell's centre is the mean energy of the middle 80% of its filled states, over all its element's atoms, and its marks are the means around their 10% and 90% points. Its count includes its share of the bonds, so a formally empty shell has one too.", "In our tests against measurement (in arXiv:1505.05245 and arXiv:2007.11150), r²SCAN put the d states of Zn and Cd 1.6 to 3.2 eV too high.", "Energies are from the Fermi level, and states are counted down to −12 eV, or −17 for La 5d and Zn 3d. A shell may have gaps between its marks, so its centre is a mean and needn't be a level. Weight in a distant band can pull a mark far out, and the centre too.", "Densities of states are of both spins, and are converged to about 5%, except beside narrow peaks and in dips. Those at the Fermi level are averaged over about 0.1 eV, so beside a steep edge they take in its tail.", "The d shell of La is wide enough to take in part of the neighbours' states, so its weight in the filled states and at the Fermi level can be too high.", "The f shell of La is empty in the free atom, so its count is mixed in from other states, and its weight in the filled states and at the Fermi level depends much on the projection.", "These states are calculated without spin–orbit coupling, which would split Au 5d."], "caution": "Some of these results are doubtful; see the notes after them.", "values": {"filled_shells": {"La 5d": {"electrons_per_atom": 2.8, "centre_eV": -2.38, "lower_mark_eV": -6.4, "upper_mark_eV": -0.3}, "La 4f": {"electrons_per_atom": 0.2, "centre_eV": -1.69, "lower_mark_eV": -5.7, "upper_mark_eV": -0.2}, "Au 5d": {"electrons_per_atom": 9.7, "centre_eV": -4.96, "lower_mark_eV": -6.3, "upper_mark_eV": -4.1}, "Zn 3d": {"electrons_per_atom": 10.0, "centre_eV": -7.48, "lower_mark_eV": -7.9, "upper_mark_eV": -6.9}}, "states_at_the_fermi_level_per_eV_per_atom": 0.48, "mean_states_per_eV_per_atom_in_ranges_from_the_fermi_level": {"−1.5 to 0 eV": 0.45, "−0.3 to 0 eV": 0.45, "0 to 0.3 eV": 0.49, "0 to 1.5 eV": 0.47}, "shares_at_the_fermi_level_percent": {"La 5d": 45, "La 4f": 5, "Au 5d": 3, "Zn 3d": 1, "the rest": 46}, "states_at_the_fermi_level_per_eV_per_atom_of_its_element": {"La 5d": 1.01, "La 4f": 0.12, "Au 5d": 0.065, "Zn 3d": 0.008}}, "structure": {"cell": {"a": 16.018, "b": 4.49, "c": 9.186, "beta": 123.43}, "sites": [["La", "2a", 0, 0, 0], ["La", "4i", 0.296, 0, 0.3029], ["Au", "2c", 0, 0, 0.5], ["Au", "4i", 0.3443, 0, 0.9849], ["Zn", "4i", 0.1341, 0, 0.4147], ["Zn", "4i", 0.1369, 0, 0.846], ["Zn", "4i", 0.3396, 0, 0.692], ["Zn", "4i", 0.4992, 0, 0.6847]], "relaxed_in": "r²SCAN", "starting_structure": "a calculated one from the Alexandria database"}, "ground_state": {"method": "r²SCAN", "program": "our DFT code", "energy_above_hull_meV_per_atom": 14, "magnetic_order": "none"}, "notes_on_the_results": {"notes": ["Within 1.5 eV of the Fermi level the density of states, per eV and atom and averaged over about 0.1 eV, is highest (0.55) at −0.60 eV. Within 1.5 eV of the Fermi level it is lowest (0.31) at the lower end of that range.", "The rest of the states lies in shells that aren't named, such as most elements' outer s, or in no orbital, as between the atoms. At the Fermi level it is so large that the named shells are a poor description. Most metals' empty p shells aren't projected on, so their neighbours' counts and shares take in part of that weight."]}, "run_times": {"this_property": ["Our DFT code, r²SCAN single point with density of states (14 atoms, 9×9×9 k-mesh, 16×16×16 k-mesh for the density of states): 4.6 min on 16 vCPUs (AMD EPYC)."]}}